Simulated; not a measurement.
{"formula": "La3Cu4P4F2", "space_group": "I4/mmm", "property": "optical response and colour of a metal", "method": {"name": "r²SCAN", "program": "dft", "known_error": "In our tests on 21 metals, its reflectance near 633 nm missed the measured one by 4 percentage points in the median, but by 19 to 28 in copper, TiN and AuAl₂, and in an earlier test by 38 in VN."}, "notes": ["The spectrum is that of independent particles, without local fields or spin–orbit coupling. The free electrons' damping isn't calculated, but taken as 0.1 eV. The transitions between bands are smeared by 0.1 eV, and their lifetimes, which would smooth peaks and dips, are left out.", "A reflectance is a flat surface's at normal incidence, and the colour is that of its mirror reflection in daylight. They and ε are means over polarisations. The film is free-standing and has that mean ε, and the sunlight is AM1.5G. The sphere is far smaller than the wavelength, and a value for a range is a mean over photon energy. The dip is the lowest clear local minimum from 390 to 750 nm, and its place is only rough.", "r²SCAN puts the filled d bands of Cu too high, so any transitions from them begin too low, in a true metal by some tenths of an eV. r²SCAN misplaces the f levels of La, so the transitions from or to them are unreliable.", "The lowest plasmon is taken as the first energy at which ε₁ rises through zero with an ε₂ under 2, or under 5 if that zero is sharp. The strongest peak of energy loss can lie far higher. Over 8 eV ε₁ often grazes zero, so the plasmon can be many eV wide, and another zero could have counted. Its energy hasn't been tested against measurement."], "values": {"unscreened_plasma_energy_of_free_electrons_eV": 1.98, "least_unscreened_plasma_energy_over_polarisations_eV": 0.35, "polarisation_of_plasmon_and_onset": "across c", "lowest_plasmon_eV": 14.69, "interband_onset_eV": null, "reflectance_percent": {"450 nm": 40, "550 nm": 47, "633 nm": 44, "650 nm": 43}, "permittivity_at_633_nm": {"ε1": 11, "ε2": 15}, "dip_in_reflectance": {"wavelength_nm": 440, "reflectance_percent": 39}, "interband_ε2": {"0.5 eV": 13, "0.75 eV": 13, "1 eV": 5.5, "1.25 eV": 6.9, "1.5 eV": 10, "2 eV": 15, "3 eV": 15, "5 eV": 6.6}, "colour_CIELAB": {"L*": 73, "a*": -3, "b*": 5, "C*": 6}, "sunlight_absorbed_by_an_opaque_piece_percent": 58, "daylight_through_a_10_nm_film_percent": 31, "width_of_hyperbolic_range_eV": 0.0, "absorption_of_a_small_sphere_in_water_um2_per_um3": {"400 to 700 nm": 12, "700 to 1350 nm": 4.2}, "mean_interband_ε2_from_800_to_2500_nm": 8.7}, "structure": {"cell": {"a": 3.919, "c": 28.331}, "sites": [["La", "2a", 0, 0, 0], ["La", "4e", 0, 0, 0.3084], ["Cu", "8g", 0, 0.5, 0.0989], ["P", "4e", 0, 0, 0.1481], ["P", "4e", 0, 0, 0.4465], ["F", "4d", 0, 0.5, 0.25]], "relaxed_in": "r²SCAN", "starting_structure": "a guess, made by putting other elements into another crystal's structure, and relaxing or resizing it with learned potentials"}, "ground_state": {"method": "r²SCAN", "program": "dft", "energy_above_hull_meV_per_atom": 5, "magnetic_order": "none"}, "notes_on_the_results": {"notes": ["The free electrons' plasma energy is 1.98 eV (2.4 across c and 0.3 along c). The plasmon is given for light polarised across c, where the crystal conducts best. That polarisation's ε₁ first rises through zero at 0.65 eV, but with an ε₂ of 17 that is too damped to count as a plasmon. The lowest zero that is sharp, or has little loss, is the plasmon at 14.69 eV.", "Up to 8 eV, the mean ε₂ of the transitions between bands has local peaks of 15 at 2.0 eV and 16 at 3.1 eV. For light polarised across c, the ε₂ of the transitions between bands is already over 1 at 0.3 eV, the lowest energy that is looked at, so no onset is given. A clear window, in which it stays under 1 just above the plasmon, is looked for only where the plasmon lies under 5 eV.", "At 633 nm, by axis, ε is 13 + 8.2i across c and 5.5 + 29i along c. Depending on the polarisation, it reflects 37% across c and 57% along c, a contrast of 20 points.", "Between 0.5 and 5 eV, a small sphere of it in water absorbs with its most prominent peak at 0.94 eV, where its cross-section for each volume is 8.6 μm² per μm³ and ε is −0.99 + 7.1i for the polarisation that absorbs most. By 5 eV that cross-section has risen further, to 50. The sphere's plasmon needs ε₁ near −3.5 and a small ε₂.", "From 6.56 eV to 7.38 eV, ε₁ is negative for one polarisation and positive for another, and that is the widest of several such stretches. But to count as hyperbolic it has to be larger in size than ε₂ in both, and no such range is 0.05 eV wide. Within that stretch it comes nearest at 7.08 eV, where ε is 0.75 + 5.8i across c and −0.85 + 4.3i along c."]}, "run_times": {"this_property": ["r²SCAN single point with independent-particle optics (13 atoms, 256 k-points, 128-point k-mesh for the optics, 173 bands, k·p interpolation between the k-points): 1.9 min on 4 vCPUs (AMD EPYC)."]}}